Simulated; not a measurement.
{"formula": "Ce2BiCuS5", "space_group": "Pnma", "property": "relaxed structure and formation energy", "method": {"name": "r²SCAN", "program": "dft", "known_error": "On compounds other than oxides and halides in our tests, it missed measured formation enthalpies by 0.06 eV per atom and volumes by 1.6% on average. Its competing phases and elements may have used any of our builds. Put on one zero, their energies agreed within 0.13 meV per atom in nine of ten, but about one magnetic run in fifty ended in another state."}, "notes": ["A learned potential took the relaxation's first steps, and DFT finished it. No distortion of lower symmetry was looked for, except any that an order of spins or orbitals brings, so the crystal may be unstable against one.", "The values with spin–orbit coupling rest on a further run, with no atom moved and the spins started along c. All the others leave it out. In our tests on four compounds of Pb, formation energies lay 0.12 eV per atom below measured enthalpies on average without the coupling, and 0.03 below with it.", "The hull is built from a list of measured and predicted phases of these elements, in the same method. Most of those were relaxed by a learned potential and then loosely by DFT, which in a few left the potential's cell as it was.", "In our tests the cohesive energies of 22 transition metals missed by 0.4 eV per atom on average, and a compound carries its elements' errors in proportion.", "Without spin–orbit coupling, which lowers free atoms of Tl, Pb, Bi and Po, the cohesive energy is too high.", "A label such as Ce1 counts that element's sites, in the structure's order.", "Our list of phases has no other structure of this formula, so none was compared.", "r²SCAN leaves the 4f electron of trivalent Ce at the Fermi level, which can make an insulator a metal. A partly filled 4f shell has several states in r²SCAN, and a calculation can end in one that is up to 0.1 eV per atom above the lowest.", "Beside the open 4f shell of trivalent Ce, Eu or Yb, the gap in r²SCAN usually opens at the 4f levels, and was 4 to 8 times too narrow in our tests on five oxides.", "r²SCAN can choose the wrong magnetic order, or give one to a crystal that really has none.", "The moment on Ce is the spin alone, without the orbital moment, which opposes the spin and is usually larger."], "caution": "Some of these results are doubtful; see the notes after them.", "structure": {"cell": {"a": 12.071, "b": 3.951, "c": 16.95}, "sites": [["Ce", "4c", 0.0415, 0.25, 0.1735], ["Ce", "4c", 0.3761, 0.25, 0.0978], ["Bi", "4c", 0.2993, 0.25, 0.8633], ["Cu", "4c", 0.4133, 0.25, 0.4965], ["S", "4c", 0.0094, 0.25, 0.7019], ["S", "4c", 0.0827, 0.25, 0.9227], ["S", "4c", 0.1043, 0.25, 0.4695], ["S", "4c", 0.2596, 0.25, 0.2633], ["S", "4c", 0.3066, 0.25, 0.6071]], "relaxed_in": "r²SCAN", "before_relaxation": {"source": "a calculated one from the Materials Project", "space_group": "Pnma", "cell": {"a": 12.019, "b": 3.957, "c": 17.045}, "sites": [["Ce", "4c", 0.0383, 0.25, 0.1759], ["Ce", "4c", 0.376, 0.25, 0.0988], ["Bi", "4c", 0.3007, 0.25, 0.863], ["Cu", "4c", 0.4036, 0.25, 0.4969], ["S", "4c", 0.0117, 0.25, 0.7018], ["S", "4c", 0.0824, 0.25, 0.9227], ["S", "4c", 0.1051, 0.25, 0.4706], ["S", "4c", 0.2646, 0.25, 0.2635], ["S", "4c", 0.306, 0.25, 0.6113]]}}, "values": {"formation_energy_eV_per_atom": -1.525, "energy_above_hull_meV_per_atom": 0, "cohesive_energy_eV_per_atom": 4.74, "band_gap_eV": 0.73, "gap_is_direct": false, "least_direct_gap_eV": 0.74, "density_g_per_cm3": 5.86, "volume_Å3_per_atom": 22.45, "magnetic_order": "ferromagnetic", "kind_of_order_is_decided_in_this_method": false, "net_moment_μB_per_formula_unit": 2.0, "formation_energy_with_spin_orbit_eV_per_atom": -1.484, "band_gap_with_spin_orbit_eV": 0.65, "dimensions_of_bonding": 3, "is_polar": false, "nearest_neighbours_Å": {"Cu–S": 2.27, "Bi–S": 2.7, "Ce–S": 2.92}, "neighbours": {"Ce1": "8 S (7 at 2.92 to 3.04 and 1 at 3.57 Å) and 1 Cu at 3.27 Å [1 more S at 4.28 Å]", "Ce2": "8 S at 2.95 to 3.14 Å", "Bi": "6 S at 2.70 to 2.92 Å [BiS₆ octahedron, angles 83 to 99°]", "Cu": "4 S (1 at 2.27, 2 at 2.34 and 1 at 2.46 Å), 2 Cu at 2.88 Å and 1 Ce at 3.27 Å [CuS₄, with angles of 91, 106, 115 and 117°]", "S1": "1 Bi at 2.77 Å and 4 Ce (2 at 2.96 and 2 at 2.99 Å)", "S2": "3 Cu (2 at 2.34 and 1 at 2.46 Å), 1 Bi at 2.80 Å and 2 Ce at 2.97 Å", "S3": "2 Bi at 2.92 Å and 3 Ce (2 at 2.95 and 1 at 2.98 Å)", "S4": "2 Bi at 2.70 Å (94° apart) and 3 Ce (1 at 3.04, 1 at 3.14 and 1 at 3.57 Å)", "S5": "1 Cu at 2.27 Å and 4 Ce (2 at 2.92 and 2 at 2.96 Å)"}, "shortest_distances_of_other_pairs_Å": {"Bi–Cu": 3.95, "Ce–Ce": 3.95, "Bi–Bi": 3.95}, "lowest_mixture_of_other_formulas": [{"formula": "CeCuS2", "space_group": "Pnma", "share_of_atoms": 0.444, "formation_energy_eV_per_atom": -1.645, "structure_is_from": "Alexandria"}, {"formula": "CeBi3S6", "space_group": "P2_1/m", "share_of_atoms": 0.37, "formation_energy_eV_per_atom": -0.929, "structure_is_from": "Alexandria"}, {"formula": "Ce2S3", "space_group": "Pnma", "share_of_atoms": 0.185, "formation_energy_eV_per_atom": -2.422, "structure_is_from": "the Materials Project"}], "energy_above_that_mixture_meV_per_atom": -1}, "notes_on_the_results": {"notes": ["Through its 8 S, Ce1 shares faces with 4 Ce, edges with 4 Bi and 3 Cu, and corners with 6 Ce and 2 Cu. Through its 8 S, Ce2 shares faces with 4 Ce, edges with 2 Ce and 3 Bi, and corners with 4 Ce, 4 Bi and 2 Cu. Through its 6 S, Bi shares edges with 7 Ce and 2 Bi, and corners with 4 Ce and 3 Cu. Through its 4 S, Cu shares edges with 3 Ce and 2 Cu, and corners with 4 Ce, 3 Bi and 2 Cu (Cu–S–Cu 115°).", "The formation energy is relative to fcc Ce, rhombohedral Bi, fcc Cu and orthorhombic S₈.", "The CeCuS₂ in the mixture lies 8 meV per atom below a measured form, which is in space group P2_1/c (COD 7222562).", "The relaxed crystal is itself among the listed phases, one from the Materials Project, and the Materials Project or the COD lists a sample in its space group.", "The magnetic order is undecided, since the lowest states are too close to rank with confidence.", "Relaxing the crystal in its magnetic order failed or led to another order, so its structure is not its own minimum.", "A distortion to a lower symmetry shifts atoms by up to 0.03 Å, which is averaged out in the structure that is given. Before that averaging, Ce1 has 8 S (7 at 2.90 to 3.04 and 1 at 3.57 Å); Ce2 has 8 S at 2.93 to 3.14 Å.", "The band gap is indirect, from Γ to a point near k = (0.03, 0.11, 0). At their nearest, the two edges' k-points lie 0.17 Å⁻¹ apart. Both edges of the gap belong to the majority spin. The least direct gap within one spin lies at a point near k = (0.02, 0.11, 0). Here k is in the reciprocal axes of the conventional cell.", "Spin–orbit coupling changes the gap by at most a third, and on average narrows the direct gaps by under a third of the least one, so the bands are taken not to be inverted by it. Its band edges weren't searched for again with spin–orbit coupling, so its gap with that may be too wide."]}, "run_times": {"relaxation_and_ground_state": ["The learned potential PET-MAD, first guess at the structure, which DFT may not use (36 atoms): 13 s on 4 vCPUs (AMD EPYC).", "r²SCAN single point (36 atoms, 12 k-points, spin-polarised): 16 min on 4 vCPUs (Intel Xeon).", "r²SCAN single point, 47 runs (spin-polarised): from 2.4 min to 52 min (both of those: 36 atoms, 60 k-points, light settings) on 16 vCPUs (AMD EPYC), summing to 9.2 h.", "r²SCAN single point, 6 runs (spin-polarised): from 33 min (36 atoms, 56 k-points) to 3.3 h (72 atoms, 36 k-points) on 32 vCPUs, summing to 13 h.", "r²SCAN relaxation, 2 runs (36 atoms, spin-polarised): 22 min (60 k-points, 10 steps) and 23 min (108 k-points, 7 steps) on 16 vCPUs (AMD EPYC).", "r²SCAN relaxation (72 atoms, 12 k-points, spin-polarised, 9 steps): 4.2 h on 32 vCPUs (AMD EPYC).", "r²SCAN single point, 2 runs (light settings): 14 s (36 atoms, 60 k-points) and 6.4 min (72 atoms, 36 k-points, spin-polarised) on 16 vCPUs (AMD EPYC).", "r²SCAN relaxation, with its SCF unconverged, 2 runs (72 atoms, 12 k-points, spin-polarised): 16 to 18 min each on 16 vCPUs (AMD EPYC).", "r²SCAN single point, with its SCF unconverged, 6 runs (spin-polarised): from 15 min (36 atoms, 56 k-points) to 78 min (72 atoms, 36 k-points, light settings) on 16 vCPUs (AMD EPYC), summing to 4.9 h.", "r²SCAN relaxation, unfinished (72 atoms, 12 k-points, spin-polarised): 5.0 h on 32 vCPUs (AMD EPYC).", "r²SCAN relaxation, 2 runs (72 atoms, spin-polarised): 11 min (36 k-points, 2 steps) and 19 min (12 k-points, 8 steps) on 16 vCPUs (AMD EPYC).", "r²SCAN single point with band energies, with its SCF unconverged, 6 runs (36 atoms, 56 k-points, spin-polarised): from 10 min to 20 min (both of those: bands at 48 k-points) on 16 vCPUs (AMD EPYC), summing to 84 min.", "r²SCAN single point with band energies, 3 runs (36 atoms, 56 k-points, spin-polarised): from 34 min (bands at 48 k-points) to 37 min (bands at 27 k-points) on 32 vCPUs (AMD EPYC), summing to 1.8 h.", "r²SCAN single point with band energies (36 atoms, 16 k-points, bands at 18 k-points, spin-polarised): 11 min on 16 vCPUs (AMD EPYC).", "r²SCAN+SOC single point with band energies, with its SCF unconverged, 2 runs (36 atoms, 16 k-points, bands at 18 k-points): 47 to 88 min each on 16 vCPUs (AMD EPYC).", "r²SCAN+SOC single point with band energies (36 atoms, 16 k-points, bands at 18 k-points): 90 min on 32 vCPUs (AMD EPYC).", "Together these used 1133 vCPU-hours."]}}